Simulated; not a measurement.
{"formula": "Ca2NiSn3", "space_group": "Cm", "property": "optical response and colour of a metal", "method": {"name": "r²SCAN", "program": "dft", "known_error": "In our tests on 21 metals, its reflectance near 633 nm missed the measured one by 4 percentage points in the median, but by 19 to 28 in copper, TiN and AuAl₂, and in an earlier test by 38 in VN."}, "notes": ["The spectrum is that of independent particles, without local fields or spin–orbit coupling. The free electrons' damping isn't calculated, but taken as 0.1 eV. The transitions between bands are smeared by 0.1 eV, and their lifetimes, which would smooth peaks and dips, are left out.", "A reflectance is a flat surface's at normal incidence, and the colour is that of its mirror reflection in daylight. They and ε are means over polarisations. The film is free-standing and has that mean ε, and the sunlight is AM1.5G. The sphere is far smaller than the wavelength, and a value for a range is a mean over photon energy. The dip is the lowest clear local minimum from 390 to 750 nm, and its place is only rough.", "The lowest plasmon is taken as the first energy at which ε₁ rises through zero with an ε₂ under 2, or under 5 if that zero is sharp. The strongest peak of energy loss can lie far higher. Over 8 eV ε₁ often grazes zero, so the plasmon can be many eV wide, and another zero could have counted. Its energy hasn't been tested against measurement."], "values": {"unscreened_plasma_energy_of_free_electrons_eV": 3.29, "least_unscreened_plasma_energy_over_polarisations_eV": 3.13, "polarisation_of_plasmon_and_onset": "in the direction in which the crystal conducts best", "lowest_plasmon_eV": 13.07, "interband_onset_eV": null, "reflectance_percent": {"450 nm": 53, "550 nm": 53, "633 nm": 54, "650 nm": 55}, "permittivity_at_633_nm": {"ε1": -0.63, "ε2": 21}, "dip_in_reflectance": {"wavelength_nm": 500, "reflectance_percent": 52}, "interband_ε2": {"0.5 eV": 52, "0.75 eV": 44, "1 eV": 33, "1.25 eV": 23, "1.5 eV": 27, "2 eV": 20, "3 eV": 15, "5 eV": 5.9}, "plasmonic_quality_−ε1/ε2_at_633_nm": 0.03, "colour_CIELAB": {"L*": 78, "a*": 1, "b*": 0, "C*": 1}, "sunlight_absorbed_by_an_opaque_piece_percent": 43, "daylight_through_a_10_nm_film_percent": 24, "width_of_hyperbolic_range_eV": 0.0, "absorption_of_a_small_sphere_in_water_um2_per_um3": {"400 to 700 nm": 15, "700 to 1350 nm": 5.4}, "mean_interband_ε2_from_800_to_2500_nm": 35}, "structure": {"cell": {"a": 11.02, "b": 4.656, "c": 7.68, "beta": 131.96}, "sites": [["Ca", "2a", 0, 0, 0], ["Ca", "2a", 0.1125, 0, 0.5872], ["Ni", "2a", 0.3666, 0, 0.5254], ["Sn", "2a", 0.3784, 0, 0.1993], ["Sn", "2a", 0.6569, 0, 0.9138], ["Sn", "2a", 0.7403, 0, 0.4159]], "relaxed_in": "r²SCAN", "starting_structure": "a calculated one from the Alexandria database"}, "ground_state": {"method": "r²SCAN", "program": "dft", "energy_above_hull_meV_per_atom": 82, "magnetic_order": "none"}, "notes_on_the_results": {"notes": ["The free electrons' plasma energy is 3.29 eV (3.5 at 56° from a, 3.2 at 14° from c and 3.1 along b). The plasmon is given for light polarised in the direction in which the crystal conducts best. That polarisation's ε₁ first rises through zero at 0.67 eV, but with an ε₂ of 51 that is too damped to count as a plasmon. The lowest zero that is sharp, or has little loss, is the plasmon at 13.07 eV.", "For light polarised in the direction in which the crystal conducts best, the ε₂ of the transitions between bands is already over 1 at 0.3 eV, the lowest energy that is looked at, so no onset is given. A clear window, in which it stays under 1 just above the plasmon, is looked for only where the plasmon lies under 5 eV.", "At 633 nm, by axis, ε is −4.7 + 23i perpendicular to the bc plane, −0.78 + 17i along c and 3.6 + 21i along b. Depending on the polarisation, the reflectance runs from 51 to 61%, a contrast of 10 points.", "The absorption of a small sphere of it in water has no strong, clear peak between 0.5 and 5 eV, but rises to 91 μm² per μm³ by 5 eV. The sphere's plasmon needs ε₁ near −3.5 and a small ε₂.", "From 1.39 eV to 2.95 eV, ε₁ is negative for one polarisation and positive for another, and that is the widest of several such stretches. But to count as hyperbolic it has to be larger in size than ε₂ in both, and no such range is 0.05 eV wide. Within that stretch it comes nearest at 1.84 eV, where ε is −5.0 + 21i at 20° from a and 4.1 + 20i along b."]}, "run_times": {"this_property": ["r²SCAN single point with independent-particle optics (6 atoms, 450 k-points, 98 bands, k·p interpolation between the k-points): 2.0 min on 4 vCPUs (AMD EPYC)."]}}